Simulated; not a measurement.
{"formula": "Ba2Pt6ZnSn", "space_group": "C2/m", "property": "electric field gradients and quadrupole couplings", "method": {"name": "r²SCAN", "program": "dft", "known_error": "These runs use's own PAW data, which differ from the ground state's."}, "notes": ["The gradients are for atoms at rest. Vzz is the tensor's principal value of largest size. A coupling is the size of eQVzz/h, for the isotope's tabulated quadrupole moment Q (Stone, IAEA, INDC(NDS)-0833, 2021). A site's number counts its element's sites in the structure's order.", "Spin–orbit coupling is left out, which can move the gradients at and beside Pt and Sn. In our tests it moved some heavy elements' by next to nothing, and Bi's in Bi₂Se₃ by over half."], "caution": "Some of these results are doubtful; see the notes after them.", "structure": {"cell": {"a": 12.706, "b": 5.596, "c": 8.709, "beta": 132.21}, "sites": [["Ba", "4i", 0.2594, 0, 0.7075], ["Pt", "4i", 0.2469, 0, 0.1012], ["Pt", "8j", 0.0257, 0.2414, 0.7753], ["Zn", "2a", 0, 0, 0], ["Sn", "2d", 0, 0.5, 0.5]], "relaxed_in": "r²SCAN", "starting_structure": "a calculated one from the Alexandria database"}, "values": {"sites": {"Ba": {"Vzz_1e21_V_per_m2": 1.66, "asymmetry": 0.68, "isotope": "137Ba", "quadrupole_coupling_size_MHz": 9.47, "highest_NQR_line_MHz": 5.09}, "Pt1": {"Vzz_1e21_V_per_m2": -22.7, "asymmetry": 0.59, "Vzz_axis": "at 28° to its shortest bond (to Zn)"}, "Pt2": {"Vzz_1e21_V_per_m2": -25.0, "asymmetry": 0.36, "Vzz_axis": "at 35° to its shortest bond (to Zn)"}, "Zn": {"Vzz_1e21_V_per_m2": -10.0, "asymmetry": 0.19, "isotope": "67Zn", "quadrupole_coupling_size_MHz": 29.6, "highest_NQR_line_MHz": 8.81}, "Sn": {"Vzz_1e21_V_per_m2": -20.1, "asymmetry": 0.28}}}, "ground_state": {"method": "r²SCAN", "program": "dft", "energy_above_hull_meV_per_atom": 80, "magnetic_order": "none"}, "notes_on_the_results": {"notes": ["By Löwdin's projections in the DFT code, Pt1's d orbitals hold 9.14 electrons, and dxy + dx²−y² − (dxz + dyz)/2 − dz² is +0.18, with z along the axis of Vzz; Pt2's d orbitals hold 9.15 electrons, and dxy + dx²−y² − (dxz + dyz)/2 − dz² is +0.16, with z along the axis of Vzz. These counts move charge from anions to cations, so they compare only between sites with like neighbours, and to about 0.03 electron. A positive imbalance makes Vzz more positive, but uneven p orbitals, which aren't counted, often outweigh it.", "The gradient at Pt1 and Pt2 is what is left of large parts that cancel.", "At Ba, Zn and Sn, a coarser mesh of k-points may change the gradient by up to a quarter, or by 0.04 × 10²¹ V/m² where it is small.", "We haven't compared a gradient at Pt1 and Pt2 with measurement, so the known error doesn't cover it."]}, "run_times": {"this_property": ["r²SCAN single point with electric field gradients (10 atoms, 2,025 k-points): 55 s on 16 vCPUs (Intel Xeon).", "r²SCAN single point with electric field gradients on a coarser k-mesh as a check (10 atoms, 864 k-points): 75 s on 4 vCPUs (Intel Xeon).", "r²SCAN single point (10 atoms, 384 k-points): 27 s on 16 vCPUs (Intel Xeon).", "Together these used 27 vCPU-minutes."]}}